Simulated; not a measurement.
{"formula": "Ba3SrN2F2", "space_group": "Cm", "property": "pair of antisites", "of": {"defect": "Ba and Sr on each other's sites", "charge": 0}, "method": {"name": "r²SCAN supercell, relaxed in a fixed cell", "program": "dft", "known_error": "It wasn't checked against measurement; in our tests larger cells changed it by up to 0.52 eV, and may change it by more where the two atoms aren't neighbours or leave their sites."}, "notes": ["Two nearby atoms of unlike elements, from among Ba and Sr, were exchanged in a supercell of 64 atoms that repeats every 10.4 Å, and all atoms were relaxed in the fixed cell.", "Only the neutral defect was calculated, though in a crystal with a gap a charged one may cost less.", "An element's sites are numbered in the order in which the structure lists them.", "The remaining notes are on the crystal's structure and ground state.", "The gap in r²SCAN is typically 20 to 30% too narrow, by our tests."], "values": {"energy_to_exchange_two_nearby_atoms_eV": -0.01}, "structure": {"cell": {"a": 13.252, "b": 3.918, "c": 6.832, "beta": 99.78}, "sites": [["Ba", "2a", 0, 0, 0], ["Ba", "2a", 0.2276, 0, 0.7363], ["Ba", "2a", 0.4973, 0, 0.4917], ["Sr", "2a", 0.7211, 0, 0.2358], ["N", "2a", 0.1115, 0, 0.3585], ["N", "2a", 0.6103, 0, 0.8665], ["F", "2a", 0.3428, 0, 0.1334], ["F", "2a", 0.8486, 0, 0.5698]], "relaxed_in": "r²SCAN", "starting_structure": "a calculated one, made by putting other elements into a structure from the Materials Project or the Crystallography Open Database and relaxing it with the learned potential PET-OMat"}, "ground_state": {"method": "r²SCAN", "program": "dft", "energy_above_hull_meV_per_atom": 3, "magnetic_order": "none"}, "notes_on_the_results": {"notes": ["The cheapest pair is Ba2–Sr (3.93 Å), whose exchange takes −0.01 eV. Since that is below zero, the crystal is lower with some atoms exchanged than in this order.", "The mean distance to the atoms that were nearest to each site goes from 2.82 to 2.67 Å with Sr on Ba2's site (3 N and 3 F) and from 2.67 to 2.82 Å with Ba on Sr's site (3 N and 3 F, which end at 2.71 to 2.92 Å). The only distance that shortens by 0.4 Å or more, to under 3.6 Å, is F–F, from 3.92 to 3.51 Å.", "The crystal's gap in r²SCAN is 1.47 eV, and the swap leaves no level deep in it, and no free electrons or holes.", "A learned potential (PET-OMat) gave DFT its first guesses, and found no other low minimum by pushing the atoms around this pair, leaving aside any in which it goes back. Also relaxed: Ba3–Sr (3.69 Å), 0.01 eV higher; Ba2–Sr (3.95 Å), 0.01 eV higher; Ba1–Sr (3.66 Å), 0.14 eV higher."]}, "run_times": {"this_property": ["The learned potential PET-OMat, relaxations of a supercell with an antisite pair (64 atoms, 4 defect positions): 22 s on 16 vCPUs (AMD EPYC).", "r²SCAN relaxation in a fixed cell, 5 runs (64 atoms, 9 k-points): from 54 s (5 steps) to 76 s (4 steps) on 16 vCPUs (Intel Xeon), summing to 5.0 min.", "r²SCAN single point, 12 runs (64 atoms): from 27 s to 1.9 min (both of those: 9 k-points, spin-polarised) on 16 vCPUs, summing to 12 min.", "r²SCAN single point, 2 runs (8 atoms): 12 s (72 k-points) and 17 s (128 k-points) on 4 vCPUs (Intel Xeon).", "Together these used 4.6 vCPU-hours.", "Its runs, timed or not, include those on the perfect crystal."]}}